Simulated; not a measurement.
{"formula": "NaMn(SO4)2", "space_group": "P-1", "property": "band gap", "method": {"name": "HSE06, without phonons or spin–orbit coupling", "program": "dft", "known_error": "In our tests on 44 magnetic insulators of 3d metals, HSE06 missed the measured gap, mostly an edge of absorption, by 0.7 eV on average, and was usually too wide."}, "notes": ["The least direct gap is taken within one spin.", "HSE06's band edges were sought on its k-mesh, at points where the ground state's bands lie at or near their edges, and where its own levels pointed to a narrower gap. So a place that symmetry doesn't fix is usually taken from those bands, and is only rough.", "Excitations within a partly filled d shell can absorb light far below this gap.", "Coordinates of k are in the reciprocal axes of the conventional cell.", "The remaining notes are on the crystal's structure and ground state.", "r²SCAN+U can choose the wrong magnetic order, or give one to a crystal that really has none."], "caution": "The crystal's structure or ground state is in some doubt; see the notes after the results.", "structure": {"cell": {"a": 4.654, "b": 4.823, "c": 7.108, "alpha": 86, "beta": 88.58, "gamma": 67.48}, "sites": [["Na", "1a", 0, 0, 0], ["Mn", "1b", 0, 0, 0.5], ["S", "2i", 0.3671, 0.3564, 0.2753], ["O", "2i", 0.2407, 0.2397, 0.4448], ["O", "2i", 0.2654, 0.6837, 0.2863], ["O", "2i", 0.2847, 0.2769, 0.099], ["O", "2i", 0.2815, 0.7835, 0.7059]], "relaxed_in": "r²SCAN+U (U = 1.7 eV on Mn)", "starting_structure": "a guess, made by putting other elements into another crystal's structure, and relaxing or resizing it with learned potentials"}, "values": {"band_gap_eV": 2.71, "gap_type": "indirect", "valence_top_at": "zone-boundary point k = (0.5, 0.5, 0)", "conduction_bottom_at": "near k = (0, 0.21, 0.17)", "least_direct_gap_eV": 2.96, "least_direct_gap_at": "near k = (0.25, 0.39, 0.02)", "sizes_of_the_largest_moments_within_atomic_spheres_μB": {"Mn": 3.35}}, "ground_state": {"method": "r²SCAN+U", "program": "dft", "energy_above_hull_meV_per_atom": 0, "band_gap_eV": 1.19, "magnetic_order": "ferromagnetic", "kind_of_order_is_decided_in_this_method": false}, "notes_on_the_results": {"notes": ["Both edges belong to the majority spin.", "The remaining notes are on the crystal's structure and ground state.", "The magnetic order is undecided, since the lowest states are too close to rank with confidence."]}, "run_times": {"this_property": ["HSE06 single point with band energies (12 atoms, 60 k-points, bands at 8 k-points, spin-polarised): 32 s on 16 vCPUs (Intel Xeon)."]}}